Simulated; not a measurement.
{"formula": "P15H", "space_group": "P-1", "property": "electric field gradients and quadrupole couplings", "method": {"name": "r²SCAN+rVV10", "program": "dft", "known_error": "In our tests on 74 crystals, 83 quadrupole couplings of various elements lay typically 10% from the measured ones, and within 25% four times in five, though small ones can be far off."}, "notes": ["The gradients are for atoms at rest. Vzz is the tensor's principal value of largest size. A coupling is the size of eQVzz/h, for the isotope's tabulated quadrupole moment Q (Stone, IAEA, INDC(NDS)-0833, 2021). A site's number counts its element's sites in the structure's order.", "Our tests had no ²H.", "The remaining notes are on the crystal's structure and ground state.", "The gap in r²SCAN+rVV10 is typically 20 to 30% too narrow, by our tests."], "values": {"sites": {"P1": {"Vzz_1e21_V_per_m2": -9.51, "asymmetry": 0.31}, "P2": {"Vzz_1e21_V_per_m2": -9.87, "asymmetry": 0.26}, "P3": {"Vzz_1e21_V_per_m2": -9.52, "asymmetry": 0.19}, "P4": {"Vzz_1e21_V_per_m2": -9.08, "asymmetry": 0.26}, "P5": {"Vzz_1e21_V_per_m2": -9.83, "asymmetry": 0.45}, "P6": {"Vzz_1e21_V_per_m2": -9.67, "asymmetry": 0.23}, "P7": {"Vzz_1e21_V_per_m2": -10.4, "asymmetry": 0.01}, "P8": {"Vzz_1e21_V_per_m2": -9.94, "asymmetry": 0.23}, "P9": {"Vzz_1e21_V_per_m2": -9.61, "asymmetry": 0.26}, "P10": {"Vzz_1e21_V_per_m2": -9.55, "asymmetry": 0.32}, "P11": {"Vzz_1e21_V_per_m2": -8.98, "asymmetry": 0.4}, "P12": {"Vzz_1e21_V_per_m2": -9.44, "asymmetry": 0.2}, "P13": {"Vzz_1e21_V_per_m2": -9.71, "asymmetry": 0.26}, "P14": {"Vzz_1e21_V_per_m2": -10.3, "asymmetry": 0.05}, "P15": {"Vzz_1e21_V_per_m2": -9.71, "asymmetry": 0.24}, "H": {"Vzz_1e21_V_per_m2": 1.58, "asymmetry": 0.06, "Vzz_axis": "towards a neighbouring P", "isotope": "2H", "quadrupole_coupling_size_MHz": 0.109, "highest_NQR_line_MHz": 0.084}}}, "structure": {"cell": {"a": 7.032, "b": 9.065, "c": 11.281, "alpha": 100.23, "beta": 99.96, "gamma": 106.58}, "sites": [["P", "2i", 0.0099, 0.3248, 0.4031], ["P", "2i", 0.0487, 0.5043, 0.8508], ["P", "2i", 0.0343, 0.9303, 0.656], ["P", "2i", 0.0893, 0.7235, 0.2877], ["P", "2i", 0.1145, 0.9567, 0.8579], ["P", "2i", 0.2277, 0.6344, 0.7396], ["P", "2i", 0.2261, 0.4153, 0.1516], ["P", "2i", 0.2559, 0.7996, 0.1489], ["P", "2i", 0.2995, 0.4279, 0.3548], ["P", "2i", 0.325, 0.0085, 0.5987], ["P", "2i", 0.3287, 0.6769, 0.4296], ["P", "2i", 0.3773, 0.868, 0.8706], ["P", "2i", 0.396, 0.2666, 0.644], ["P", "2i", 0.4598, 0.65, 0.1531], ["P", "2i", 0.4456, 0.0375, 0.2592], ["H", "2i", 0.2275, 0.1222, 0.8924]], "relaxed_in": "r²SCAN+rVV10", "starting_structure": "a guess, made by putting other elements into another crystal's structure, and relaxing or resizing it with learned potentials"}, "ground_state": {"method": "r²SCAN+rVV10", "program": "dft", "energy_above_hull_meV_per_atom": 0, "magnetic_order": "none"}, "run_times": {"this_property": ["r²SCAN+rVV10 single point with electric field gradients (32 atoms, 72 k-points): 29 s on 16 vCPUs (Intel Xeon)."]}}